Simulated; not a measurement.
{"material": "amorphous Sb₃₉Se₄₀Te₂₁", "nominal_atomic_percent": {"Sb": 39.0, "Se": 40.0, "Te": 21.0}, "how_its_cells_were_made": "A learned potential (a NEP) cooled 6 melts of about 100 atoms (starting temperature 1200 K) at 0.7 to 2.1 K/ps, under 0.3 GPa, and another, PET-MAD, annealed them. VASP, in r²SCAN+rVV10 without spin, then relaxed each glass's atoms and volume at 0 K. The melts were cooled under a load, which was chosen to bring six trial glasses near their measured densities. So fast a quench leaves more disorder than a real glass has, and the composition may really crystallise or unmix.", "remarks": ["Some of these results are doubtful; see the notes after them."], "cells": 5, "density": {"method": "The volume that VASP's r²SCAN+rVV10 gave after the learned potential's quench.", "known_error": "It was about 4% under the measured density in 32 chalcogenide glasses and films.", "g_per_cm3": 5.47}, "thermal_conductivity": {"method": "Calculated by the harmonic theory of Allen and Feldman, in r²SCAN+rVV10 without spin, by our plane-wave PAW DFT code. That relaxed each cell's atoms again at its volume, to 0.003 eV/Å, and found its force constants by perturbation theory, at 300 eV and Γ. They were interpolated to 4×4×4 wavevectors, with the long-ranged forces of the Born charges. Those forces are left out in cell 1, where the filled and empty levels at that k-point, which may be a defect's, lie within 0.5 eV, and the levels there are smeared by 0.05 eV. A mode's diffusivity sums its couplings to the others by the heat flux, and we gave that sum's delta function a Gaussian's standard deviation of 0.3 to 0.32 meV, which is four spacings of the lower half of the modes. The modes have Bose–Einstein statistics, and the structure is frozen at every temperature. Anharmonicity, the long free paths of sound waves, any electrons' heat and a film's interfaces are left out.", "known_error": "It usually reads low, and it failed its check on changes. For about 35 chalcogenide glasses and films at room temperature, it gave a median of about 0.75 of the measured value, and 0.6 to 1.15 for eight in ten. Most bulk selenides read about 0.7, as did Ge₂Sb₂Te₅, the best-measured film, while one laboratory's films and two Te-rich glasses mostly read high. It followed the changes among bulk Ge–Ga–Se glasses, but among like tellurides it did worse than assuming none. Other temperatures are unchecked, and many such glasses soften or crystallise below 600 K.", "numerical_tests": "In tests on about ten chalcogenide cells, another k-point moved the value at 300 K by up to 4%, and the recommended 500 eV by about 1% at most. Leaving out the Born charges' forces lowered it by 2 to 6%. VASP's force constants, with our own sum, gave 7% more in one cell. Twice the atoms moved GeSe₂'s by −1 ± 3%.", "cautions": ["Some of these results are doubtful; see the notes after them."], "at_300_k_w_per_m_k": 0.174, "its_standard_error_over_the_cells": 0.005, "by_cell_at_300_k_w_per_m_k": {"1": 0.172, "2": 0.174, "3": 0.172, "4": 0.162, "5": 0.191}, "thermal_diffusivity_at_300_k_mm2_per_s": 0.139, "by_temperature_w_per_m_k": {"100 K": 0.158, "150 K": 0.168, "200 K": 0.172, "250 K": 0.173, "300 K": 0.174, "400 K": 0.175, "500 K": 0.176, "600 K": 0.176}, "notes_on_the_results": {"cautions": ["In cells 2 and 5, some interpolated modes away from Γ are imaginary, and are left out.", "In cell 5, halving or doubling the Gaussian changes the value at 300 K by 10%.", "In cell 5, halving or doubling the Gaussian changes the value at 100 K by 12%."]}}, "minimum_thermal_conductivity": {"method": "Cahill and Pohl's formula, for comparison, with the speeds of sound from Voigt's averages of VASP's r²SCAN+rVV10 elastic constants. For those a learned potential proposed how the ions follow a strain.", "known_error": "It reads high. For about 35 chalcogenides, the value at 300 K was a median 1.3 times the measured one, and 1.1 to 2.1 for eight in ten. Such cells' Young's moduli average about 14% under the measured ones, so the speeds are probably a little low.", "longitudinal_and_transverse_speeds_km_per_s": [2.24, 1.19], "at_300_k_w_per_m_k": 0.25, "at_high_temperature_w_per_m_k": 0.25}, "thermodynamics": {"method": "Our harmonic sums over the same r²SCAN+rVV10 modes of our DFT code, at constant volume.", "known_error": "They weren't checked against measurements. They leave out anharmonicity, expansion, the glass transition and the configurational entropy.", "heat_capacity_j_per_g_k": {"100 K": 0.189, "150 K": 0.212, "200 K": 0.221, "250 K": 0.226, "300 K": 0.229, "400 K": 0.232, "500 K": 0.233, "600 K": 0.234}, "vibrational_entropy_at_300_k_j_per_k_and_mole_of_atoms": 47.1, "zero_point_energy_mev_per_atom": 19.8}, "vibrations": {"method": "Our sums over the same harmonic r²SCAN+rVV10 modes and Allen–Feldman diffusivities of our DFT code, with the cells pooled. A participation ratio is 1 where all atoms share a mode's energy equally.", "known_error": "They weren't checked against measurements. In four cells of various glasses, VASP's wavenumbers agreed within about 5 cm⁻¹ (root mean square). So small a cell describes the lowest band poorly, and overstates a localised mode's participation ratio.", "columns": ["per cent of the modes", "their mean diffusivity in mm²/s", "per cent of the conductivity at 300 K", "their mean participation ratio at Γ", "per cent of the infrared intensity at Γ, by the Born charges of cells 2, 3, 4 and 5"], "by_wavenumber_per_cm": {"0 to 20": [3.2, 0.493, 11.5, 0.41, 1.0], "20 to 40": [10.8, 0.286, 22.6, 0.51, 3.5], "40 to 60": [14.4, 0.203, 21.5, 0.49, 6.3], "60 to 80": [13.6, 0.144, 14.3, 0.46, 9.5], "80 to 100": [11.4, 0.115, 9.6, 0.38, 10.6], "100 to 120": [7.7, 0.085, 4.7, 0.27, 13.2], "120 to 140": [6.4, 0.07, 3.2, 0.19, 12.9], "140 to 160": [7.6, 0.068, 3.6, 0.21, 13.1], "160 to 180": [8.7, 0.071, 4.3, 0.23, 13.7], "180 to 200": [7.2, 0.053, 2.6, 0.16, 9.2], "200 to 220": [7.3, 0.037, 1.8, 0.15, 5.8], "220 to 240": [1.8, 0.014, 0.2, 0.08, 1.1]}}, "notes_on_the_results": {"remarks": ["2 of the 6 melts showed Bragg peaks at first, and ended amorphous only when cooled again, faster.", "1 of the 6 melts ended with crystallites or stacked layers, and is left out."]}, "run_times": ["r²SCAN+rVV10 relaxation, perturbation theory and Allen–Feldman sums in our DFT code (98 atoms): 1,085 s on 16 vCPUs (AMD EPYC).", "r²SCAN+rVV10 relaxation, perturbation theory with a field and Allen–Feldman sums in our DFT code, 4 runs (98 to 102 atoms): 1,353 to 3,396 s each on 16 vCPUs (AMD EPYC)."]}